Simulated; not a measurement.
{"title": "Electromigration: the electrons' wind on Ti as it jumps into a vacancy of Ti5Si3", "method": "Plane-wave PAW DFT, at 570 eV with a Fermi–Dirac smearing of 0.1 eV and no spin–orbit coupling, in a cell of 144 sites at the cold lattice. r²SCAN relaxed this named jump's ends, from shaken starts, and its path, by a nudged elastic band of five images that also tried three routes to the side, and searched its start and top for lower electronic states. Other routes through the crystal weren't searched here. On a spline through that band, and with no further relaxation, 9 images (half of them by symmetry) gave self-consistent Hamiltonians on 4×4×4 k-points, which the program projected on s, p and d orbitals on 2×2×2. The highest energy is that of a parabola through the top three. The wind is from our own script, and not from that program. It sets each Hamiltonian into the infinite crystal, solves for the scattered waves at the Fermi level (broadened by 0.06 eV) to all orders, fills them as a current would with one relaxation time for all, in both spins, and sums their work on the atom and its yielding neighbours. Between images it interpolates the Hamiltonians by a cubic, and takes more points of that wherever the force peaks. PBEsol and RPBE take the same path, scaled to each one's own volume of the crystal, and start from the same spin state. This is a jump in the bulk, whereas atoms in a thin line mostly move along its boundaries and faces.", "our tests": "From cells of 64 sites to ones of 108 or 125, r²SCAN's K changed by 1 to 11% for the own atoms of Al, Cu and Mo, by 9 µΩ·cm (over half of a value near zero) for Rh's, and by 40% for Ni in NiAl. From about 100 sites to twice as many, it changed by 7% for that jump and by 4% for one of Al in CuAl2. Twice as many images changed it by 2% or less for Mn in Cu and Nb in Al3Nb, by 3 and 12 µΩ·cm (17% and nearly all, of values near zero) for Ir in IrAl and Rh in RhSi, and by 6 to 48% for Co in Cu, Rh, Ir, W and Co2Si, whose electronic state seems to switch on the way. A band of 11 images changed it by at most 5% in five crooked jumps, and twice the broadening raised Mo's by 11%. On unrelaxed jumps in PBEsol, a rough second route through the program's own linear response gave the force at the top within about 15% in Cu and Al and 35% in Mo. The single relaxation time is untested, and matters most where electrons and holes nearly cancel.", "lab check": "This method missed its lab check. Against 14 firmly measured effective charges times resistivities, nearly all in noble or simple metals, the main method had the wrong sign in 1 (sodium, whose cold cell distorted), and erred by a factor of 1.7 on average, with a wrong sign counted as tenfold. Against 14 less certain ones it had the wrong sign in 4, and the factor was 3.3. In transition metals its sign was wrong in 3 of 4. Most measurements include the direct force, and laboratories differ severalfold. We found none for Ru, Mo, Rh, Ir, W or a compound.", "host": {"formula": "Ti5Si3", "structure": "Mn5Si3 type", "space group": "P6_3/mcm (193)", "a, b and c in r²SCAN, Å": [7.444, 7.444, 5.115]}, "jump": {"sites": "from the Ti site 4d to another", "length, Å": 2.56, "in units of a, b and c": [0.0, 0.0, 0.5], "its path, in r²SCAN": "With its copies this jump leads only along chains."}, "result": {"about": "K is the current's work over the whole jump, divided by the jump's length, the charge e and the current density. It's negative where the atom is pushed along the electrons' flow, towards the anode, and K over the metal's resistivity is the wind's part of this jump's effective charge Z*. The field's direct force isn't in it. An element's measured Z* combines all the jumps that carry it through the crystal, and a solute's also has the flow of vacancies around it.", "the wind's coefficient K, in µΩ·cm, for a current along the jump": {"r²SCAN": -360, "PBEsol": -440, "RPBE": -435}, "K with the Fermi level 0.05 eV lower and higher, in r²SCAN": [-369, -300], "direction": "As calculated, with the current along the jump, the wind pushes it along the electrons' flow in each method, and their range is 19% of their mean. K's real sign may be the opposite, since this method often had the wrong sign against the few, uncertain measurements in transition metals. This record's doubts may reach the sign too.", "the size of its mean force at 10 MA/cm², in r²SCAN, eV/µm": 0.36, "the highest energy over the start, with no current, eV": {"r²SCAN": 1.7, "PBEsol": 1.58, "RPBE": 1.5}, "rates": {"about": "The common logarithm of (kT/h) exp(−E/kT), per second, for this jump once the vacancy is there, with the highest energy as E. The prefactor is assumed, so it may be a power of ten or two off. In our tests, larger cells changed such barriers by up to 7%, or by up to about 2.5 powers of ten at 105 °C.", "105 °C": {"r²SCAN": -9.8, "PBEsol": -8.2, "RPBE": -7.1}, "400 °C": {"r²SCAN": 0.4, "PBEsol": 1.3, "RPBE": 1.9}}}, "along the path, in r²SCAN": {"the atom's progress along the jump at each image, Å": [0.13, 0.34, 0.62, 0.96, 1.28, 1.6, 1.93, 2.22, 2.42], "energy at each image, eV": [0.0, 0.2, 0.78, 1.45, 1.7, 1.45, 0.78, 0.2, 0.0], "K in each stretch between images, µΩ·cm": [475, 82, -703, -1077, -1081, -703, 82, 475], "its nearest atoms in r²SCAN, Å": {"at the start": ["3 Si at 2.57", "3 Si at 2.67", "1 Ti at 2.67", "3 Ti at 3.08"], "at the top": ["3 Si at 2.43", "3 Ti at 2.90"]}, "its moment at each image, μB": [0.2, 0.1, 0.0, 0.0, 0.0, 0.0, 0.0, 0.1, 0.2], "the whole defect's resistivity, µΩ·cm per at.%": {"by our script, with Ziman's formula, along the jump": {"at the start": 67.9, "at the middle image": 92.6}, "at the start, as a mean over directions": {"by that formula": 113.0, "by the program's own solver, in r²SCAN": 103.0}}}, "doubts": ["Some of these results are doubtful; see the notes after them."], "series": ["The electrons' wind on the host atoms in conductors for wiring"], "structures, in r²SCAN": {"crystal": {"primitive vectors, Å": [[0.0, 0.0, 5.1154], [7.4436, 0.0, 0.0], [-3.7218, 6.4464, 0.0]], "atoms, Å": ["Ti 0 4.2976 2.5577", "Ti 3.7218 2.1488 0", "Ti 3.7218 2.1488 2.5577", "Ti 0 4.2976 0", "Ti 1.8619 0 3.8366", "Ti 0.9309 1.6124 1.2788", "Ti -2.7909 4.8339 1.2788", "Ti -0.9309 1.6124 3.8366", "Ti 2.7909 4.8339 3.8366", "Ti 5.5818 0 1.2788", "Si 4.5266 0 3.8366", "Si 2.2633 3.9202 1.2788", "Si -1.4585 2.5262 1.2788", "Si -2.2633 3.9202 3.8366", "Si 1.4585 2.5262 3.8366", "Si 2.917 0 1.2788"], "supercell, in primitive vectors": [[0, 1, 2], [0, -2, -1], [3, 0, 0]]}, "the jump's two sites, Å": [[0.0, 4.2976, 2.5577], [0.0, 4.2976, 5.1154]], "the atom and its nearest at the start, from its first site": ["Ti -0.001 0.001 0.133", "Si -2.245 -0.384 1.327", "Si 0.79 2.136 1.326", "Si 1.455 -1.751 1.326", "Si 2.25 -0.367 -1.257", "Si -1.443 -1.765 -1.258", "Si -0.806 2.133 -1.26", "Ti 0.001 -0.001 -2.541", "Ti -1.881 2.155 1.269", "Ti -0.926 -2.705 1.27", "Ti 2.807 0.551 1.27", "Ti -2.79 0.528 -1.267", "Ti 0.938 -2.68 -1.268", "Ti 1.853 2.153 -1.267", "Ti 0.004 4.292 0.001", "Ti -3.719 -2.143 0.001", "Ti 3.716 -2.15 0.001", "Si 2.245 -0.384 3.79", "Si -0.789 2.136 3.79", "Si -1.455 -1.752 3.792"], "the atom and its nearest at the top, from its first site": ["Ti 0 0 1.279", "Si -2.393 -0.446 1.279", "Si 1.583 -1.85 1.279", "Si 0.81 2.295 1.279", "Ti -0.897 -2.762 1.279", "Ti 2.841 0.604 1.279", "Ti -1.944 2.158 1.278", "Si 2.23 -0.389 -1.174", "Si -1.452 -1.737 -1.174", "Si 2.23 -0.389 3.732", "Si -1.452 -1.737 3.732", "Si -0.778 2.126 3.731", "Si -0.778 2.126 -1.175", "Ti 0 0 -2.411", "Ti 0 0 4.969", "Ti 0.932 -2.684 -1.239", "Ti -2.79 0.536 -1.239", "Ti 1.859 2.149 -1.238", "Ti 0.932 -2.684 3.796", "Ti -2.79 0.535 3.796", "Ti 1.859 2.149 3.796"]}, "notes_on_the_results": {"doubts": ["This crystal has few carriers, and our tests were in good metals, so K may be far off.", "The search found moments, which the wind's runs have, but the path was relaxed without them."]}, "run_times": ["r²SCAN relaxation of the perfect crystal (16 atoms): 30 s on 8 vCPUs (AMD EPYC).", "r²SCAN relaxations and nudged elastic band in the DFT code, in which at least one calculation stopped for want of memory (143 atoms): 18,920 s on 16 vCPUs (Intel Xeon).", "r²SCAN relaxations and nudged elastic band in the DFT code (143 atoms): 396 s on one H100.", "r²SCAN single points along a jump, with their models in local orbitals, in the DFT code (143 atoms): 6,786 s on 32 vCPUs (Intel Xeon).", "PBEsol stresses of the perfect crystal, for its volume, in the DFT code (16 atoms): 74 s on 8 vCPUs (AMD EPYC).", "PBEsol single points along a jump, with their models in local orbitals, in the DFT code (143 atoms): 3,150 s on 32 vCPUs (Intel Xeon).", "RPBE stresses of the perfect crystal, for its volume, in the DFT code (16 atoms): 69 s on 8 vCPUs (AMD EPYC).", "RPBE single points along a jump, with their models in local orbitals, in the DFT code (143 atoms): 3,836 s on 32 vCPUs (AMD EPYC 9755).", "r²SCAN residual resistivity in the DFT code, in which at least one calculation stopped for want of memory: 587 s on 16 vCPUs (AMD EPYC).", "r²SCAN residual resistivity in the DFT code (143 atoms): 46 s on one H100."]}